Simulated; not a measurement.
{"series": "Ions by the loss of F from MF, in the gas", "what_changes": "the central atom, M", "about": "These values are gathered from the members' own records, and the series may have further members that aren't given here. A pair of members is compared in the methods that have both. The methods disagree on it if two put it in opposite orders, each by more than any stated margin, and it's otherwise too close to tell if one is within that margin. Signs are counted likewise. A percentage is null where the mean size is within the margin. Agreement between methods doesn't show that they're right.", "quantities": [{"quantity": "the threshold at 0 K of dissociative attachment, with the electron on what is lost, in eV", "methods_and_checks": ["A threshold is the least energy that an electron has to bring for the parts at rest, with no barrier or resonance calculated, and a negative one means that the step gives out energy. Single points in PySCF, in a triple-zeta basis with diffuse functions (quadruple zeta for CCSD(T)), on ωB97X-D3(BJ) structures, with a shared spin–orbit shift and, unless the value is vertical, zero-point energy. A member may never have been made. Each ion has the lowest form that any start reached. Other isomers weren't searched for, and may lie lower. Thresholds of attachment aren't checked against measurements."], "members": [{"member": "e⁻ + LiF → Li + F⁻", "ωB97M-V": 2.55, "PBE0-D3(BJ)": 2.39, "r²SCAN-D4": 2.45, "B2GP-PLYP-D3(BJ)": 2.46, "CCSD(T)": 2.56}, {"member": "e⁻ + BeF → Be + F⁻", "ωB97M-V": 2.34, "PBE0-D3(BJ)": 2.65, "r²SCAN-D4": 2.82, "B2GP-PLYP-D3(BJ)": 2.52, "CCSD(T)": 2.44}, {"member": "e⁻ + MgF → Mg + F⁻", "ωB97M-V": 0.92, "PBE0-D3(BJ)": 1.19, "r²SCAN-D4": 1.43, "B2GP-PLYP-D3(BJ)": 1.14, "CCSD(T)": 1.16}, {"member": "e⁻ + CaF → Ca + F⁻", "ωB97M-V": 2.02, "PBE0-D3(BJ)": 2.3, "r²SCAN-D4": 2.61, "B2GP-PLYP-D3(BJ)": 2.05, "CCSD(T)": 2.1}, {"member": "e⁻ + SrF → Sr + F⁻", "ωB97M-V": 2.06, "PBE0-D3(BJ)": 2.31, "r²SCAN-D4": 2.58, "B2GP-PLYP-D3(BJ)": 2.13, "CCSD(T)": 2.1}, {"member": "e⁻ + BaF → Ba + F⁻", "ωB97M-V": 2.53, "PBE0-D3(BJ)": 2.78, "r²SCAN-D4": 3.07, "B2GP-PLYP-D3(BJ)": 2.54, "CCSD(T)": 2.53}, {"member": "e⁻ + ScF → Sc + F⁻", "note": "In ωB97M-V, ScF is a mixture of spins (⟨S²⟩ is 0.35, against 0.00 for a pure singlet), and no energy is corrected for that.", "ωB97M-V": 2.77, "PBE0-D3(BJ)": 2.93, "r²SCAN-D4": 3.25, "B2GP-PLYP-D3(BJ)": 2.77, "CCSD(T)": 2.93}, {"member": "e⁻ + YF → Y + F⁻", "note": "One determinant may give only part of the spin–orbit lowering of the free Y, so thresholds that produce it may be too high.", "ωB97M-V": 3.53, "PBE0-D3(BJ)": 3.47, "r²SCAN-D4": 3.34, "B2GP-PLYP-D3(BJ)": 3.57, "CCSD(T)": 3.66}, {"member": "e⁻ + LaF → La + F⁻", "note": "In ωB97M-V, LaF is a mixture of spins (⟨S²⟩ is 0.21, against 0.00 for a pure singlet), and no energy is corrected for that. In the reference determinant of CCSD(T), La is a mixture of spins (⟨S²⟩ is 1.19, against 0.75 for a pure doublet), which makes CCSD(T) and B2GP-PLYP-D3(BJ) less sure. Its own record has more doubts.", "ωB97M-V": 3.33, "PBE0-D3(BJ)": 3.29, "r²SCAN-D4": 3.33, "B2GP-PLYP-D3(BJ)": 3.26, "CCSD(T)": 3.27}, {"member": "e⁻ + LuF → Lu + F⁻", "note": "The spin–orbit shift, which is only rough for a transition metal's ions, is 0.12 eV for this value. One determinant may give only part of the spin–orbit lowering of the free Lu, so thresholds that produce it may be too high.", "ωB97M-V": 4.0, "PBE0-D3(BJ)": 3.94, "r²SCAN-D4": 3.93, "B2GP-PLYP-D3(BJ)": 4.07, "CCSD(T)": 4.03}, {"member": "e⁻ + TiF → Ti + F⁻", "note": "The methods disagree on the spin of Ti: the quintet is lower in r²SCAN-D4, by up to 0.37 eV. The relaxed Ti is taken as the triplet in every method.", "ωB97M-V": 2.41, "PBE0-D3(BJ)": 2.83, "r²SCAN-D4": 3.28, "B2GP-PLYP-D3(BJ)": 2.35, "CCSD(T)": 2.36}, {"member": "e⁻ + ZrF → Zr + F⁻", "note": "The methods disagree on the spin of ZrF: the quartet is lower in PBE0-D3(BJ) and r²SCAN-D4, by up to 0.18 eV. The relaxed ZrF is taken as the doublet in every method. In the reference determinant of B2GP-PLYP-D3(BJ), ZrF is a mixture of spins (⟨S²⟩ is 0.92, against 0.75 for a pure doublet), which makes B2GP-PLYP-D3(BJ) less sure. Its own record has more doubts.", "ωB97M-V": 3.02, "PBE0-D3(BJ)": 3.06, "r²SCAN-D4": 3.21, "B2GP-PLYP-D3(BJ)": 2.95, "CCSD(T)": 3.09}, {"member": "e⁻ + HfF → Hf + F⁻", "note": "One determinant may give only part of the spin–orbit lowering of the free Hf, so thresholds that produce it may be too high.", "ωB97M-V": 3.53, "PBE0-D3(BJ)": 3.53, "r²SCAN-D4": 3.61, "B2GP-PLYP-D3(BJ)": 3.52, "CCSD(T)": 3.59}, {"member": "e⁻ + VF → V + F⁻", "note": "The methods disagree on the spin of V: the sextet is lower in PBE0-D3(BJ) and r²SCAN-D4, by up to 0.53 eV. The relaxed V is taken as the quartet in every method.", "ωB97M-V": 2.22, "PBE0-D3(BJ)": 2.7, "r²SCAN-D4": 2.94, "B2GP-PLYP-D3(BJ)": 2.12, "CCSD(T)": 2.22}, {"member": "e⁻ + NbF → Nb + F⁻", "ωB97M-V": 2.54, "PBE0-D3(BJ)": 2.47, "r²SCAN-D4": 2.55, "B2GP-PLYP-D3(BJ)": 2.54, "CCSD(T)": 2.56}, {"member": "e⁻ + TaF → Ta + F⁻", "note": "The spin–orbit shift, which is only rough for a transition metal's ions, is 0.18 eV for this value. In the reference determinant of CCSD(T), TaF is a mixture of spins (⟨S²⟩ is 2.16, against 2.00 for a pure triplet), which makes CCSD(T) and B2GP-PLYP-D3(BJ) less sure. Its own record has more doubts.", "ωB97M-V": 2.58, "PBE0-D3(BJ)": 2.66, "r²SCAN-D4": 2.73, "B2GP-PLYP-D3(BJ)": 2.52, "CCSD(T)": 2.66}, {"member": "e⁻ + CrF → Cr + F⁻", "ωB97M-V": 1.63, "PBE0-D3(BJ)": 1.54, "r²SCAN-D4": 1.68, "B2GP-PLYP-D3(BJ)": 1.48, "CCSD(T)": 1.69}, {"member": "e⁻ + MoF → Mo + F⁻", "ωB97M-V": 1.52, "PBE0-D3(BJ)": 1.45, "r²SCAN-D4": 1.54, "B2GP-PLYP-D3(BJ)": 1.48, "CCSD(T)": 1.42}, {"member": "e⁻ + WF → W + F⁻", "note": "The quintet of W lies too close to its septet to be sure of its spin.", "ωB97M-V": 2.12, "PBE0-D3(BJ)": 2.03, "r²SCAN-D4": 2.14, "B2GP-PLYP-D3(BJ)": 2.12, "CCSD(T)": 2.0}, {"member": "e⁻ + MnF → Mn + F⁻", "ωB97M-V": 1.07, "PBE0-D3(BJ)": 1.52, "r²SCAN-D4": 1.88, "B2GP-PLYP-D3(BJ)": 1.15, "CCSD(T)": 1.27}, {"member": "e⁻ + ReF → Re + F⁻", "note": "The methods disagree on the spin of ReF: the septet is lower in r²SCAN-D4, by up to 0.07 eV. The relaxed ReF is taken as the quintet in every method. The spin–orbit shift, which is only rough for a transition metal's ions, is 0.34 eV for this value.", "ωB97M-V": 1.15, "PBE0-D3(BJ)": 1.25, "r²SCAN-D4": 1.45, "B2GP-PLYP-D3(BJ)": 1.06, "CCSD(T)": 0.96}, {"member": "e⁻ + FeF → Fe + F⁻", "note": "The quartet of FeF lies too close to its sextet to be sure of its spin.", "ωB97M-V": 1.16, "PBE0-D3(BJ)": 1.54, "r²SCAN-D4": 1.77, "B2GP-PLYP-D3(BJ)": 1.24, "CCSD(T)": 1.36}, {"member": "e⁻ + RuF → Ru + F⁻", "note": "The spin–orbit shift, which is only rough for a transition metal's ions, is 0.17 eV for this value. One determinant may give only part of the spin–orbit lowering of the free Ru, so thresholds that produce it may be too high.", "ωB97M-V": 1.22, "PBE0-D3(BJ)": 0.98, "r²SCAN-D4": 1.09, "B2GP-PLYP-D3(BJ)": 0.91, "CCSD(T)": 0.92}, {"member": "e⁻ + OsF → Os + F⁻", "note": "The spin–orbit shift, which is only rough for a transition metal's ions, is 0.35 eV for this value.", "ωB97M-V": 1.03, "PBE0-D3(BJ)": 1.22, "r²SCAN-D4": 1.53, "B2GP-PLYP-D3(BJ)": 0.97, "CCSD(T)": 0.9}, {"member": "e⁻ + CoF → Co + F⁻", "note": "The methods disagree on the spin of CoF: the quintet is lower in B2GP-PLYP-D3(BJ), by up to 0.10 eV. The relaxed CoF is taken as the triplet in every method. In ωB97M-V, CoF is a mixture of spins (⟨S²⟩ is 2.34, against 2.00 for a pure triplet), and no energy is corrected for that.", "ωB97M-V": 1.53, "PBE0-D3(BJ)": 1.31, "r²SCAN-D4": 1.41, "B2GP-PLYP-D3(BJ)": 0.91, "CCSD(T)": 1.48}, {"member": "e⁻ + RhF → Rh + F⁻", "note": "In r²SCAN-D4, RhF slid away from the electronic state that it started in. The doublet of Rh lies too close to its quartet to be sure of its spin. Its own record has more doubts.", "ωB97M-V": 0.9, "PBE0-D3(BJ)": 0.63, "r²SCAN-D4": 0.75, "B2GP-PLYP-D3(BJ)": 0.55, "CCSD(T)": 0.61}, {"member": "e⁻ + IrF → Ir + F⁻", "note": "The spin–orbit shift, which is only rough for a transition metal's ions, is 0.18 eV for this value.", "ωB97M-V": 0.84, "PBE0-D3(BJ)": 0.72, "r²SCAN-D4": 1.03, "B2GP-PLYP-D3(BJ)": 0.64, "CCSD(T)": 0.68}, {"member": "e⁻ + NiF → Ni + F⁻", "note": "In r²SCAN-D4, NiF slid away from the electronic state that it started in. In r²SCAN-D4, Ni slid away from the electronic state that it started in.", "ωB97M-V": 1.15, "PBE0-D3(BJ)": 0.93, "r²SCAN-D4": 1.1, "B2GP-PLYP-D3(BJ)": 0.97, "CCSD(T)": 1.13}, {"member": "e⁻ + PtF → Pt + F⁻", "note": "The singlet of Pt lies too close to its triplet to be sure of its spin.", "ωB97M-V": 0.27, "PBE0-D3(BJ)": 0.21, "r²SCAN-D4": 0.32, "B2GP-PLYP-D3(BJ)": 0.07, "CCSD(T)": 0.11}, {"member": "e⁻ + CuF → Cu + F⁻", "ωB97M-V": 0.88, "PBE0-D3(BJ)": 0.71, "r²SCAN-D4": 0.9, "B2GP-PLYP-D3(BJ)": 0.77, "CCSD(T)": 0.91}, {"member": "e⁻ + AuF → Au + F⁻", "ωB97M-V": -0.27, "PBE0-D3(BJ)": -0.33, "r²SCAN-D4": -0.13, "B2GP-PLYP-D3(BJ)": -0.45, "CCSD(T)": -0.35}, {"member": "e⁻ + ZnF → Zn + F⁻", "ωB97M-V": -0.45, "PBE0-D3(BJ)": -0.32, "r²SCAN-D4": -0.17, "B2GP-PLYP-D3(BJ)": -0.43, "CCSD(T)": -0.4}, {"member": "e⁻ + CdF → Cd + F⁻", "ωB97M-V": -0.74, "PBE0-D3(BJ)": -0.71, "r²SCAN-D4": -0.56, "B2GP-PLYP-D3(BJ)": -0.9, "CCSD(T)": -0.9}, {"member": "e⁻ + BF → B + F⁻", "ωB97M-V": 4.55, "PBE0-D3(BJ)": 4.45, "r²SCAN-D4": 4.44, "B2GP-PLYP-D3(BJ)": 4.36, "CCSD(T)": 4.41}, {"member": "e⁻ + AlF → Al + F⁻", "ωB97M-V": 3.68, "PBE0-D3(BJ)": 3.48, "r²SCAN-D4": 3.54, "B2GP-PLYP-D3(BJ)": 3.54, "CCSD(T)": 3.61}, {"member": "e⁻ + GaF → Ga + F⁻", "ωB97M-V": 2.63, "PBE0-D3(BJ)": 2.61, "r²SCAN-D4": 2.7, "B2GP-PLYP-D3(BJ)": 2.63, "CCSD(T)": 2.65}, {"member": "e⁻ + InF → In + F⁻", "ωB97M-V": 2.01, "PBE0-D3(BJ)": 2.0, "r²SCAN-D4": 2.1, "B2GP-PLYP-D3(BJ)": 2.0, "CCSD(T)": 2.03}, {"member": "e⁻ + CF → C + F⁻", "ωB97M-V": 2.4, "PBE0-D3(BJ)": 2.53, "r²SCAN-D4": 2.46, "B2GP-PLYP-D3(BJ)": 2.24, "CCSD(T)": 2.26}, {"member": "e⁻ + SiF → Si + F⁻", "ωB97M-V": 2.8, "PBE0-D3(BJ)": 2.72, "r²SCAN-D4": 2.75, "B2GP-PLYP-D3(BJ)": 2.68, "CCSD(T)": 2.7}, {"member": "e⁻ + GeF → Ge + F⁻", "note": "One determinant may give only part of the spin–orbit lowering of the free Ge, so thresholds that produce it may be too high.", "ωB97M-V": 1.94, "PBE0-D3(BJ)": 1.96, "r²SCAN-D4": 2.04, "B2GP-PLYP-D3(BJ)": 1.91, "CCSD(T)": 1.89}, {"member": "e⁻ + SnF → Sn + F⁻", "note": "One determinant may give only part of the spin–orbit lowering of the free Sn, so thresholds that produce it may be too high.", "ωB97M-V": 1.59, "PBE0-D3(BJ)": 1.6, "r²SCAN-D4": 1.69, "B2GP-PLYP-D3(BJ)": 1.55, "CCSD(T)": 1.55}, {"member": "e⁻ + PbF → Pb + F⁻", "note": "One determinant may give only part of the spin–orbit lowering of the free Pb, so thresholds that produce it may be too high.", "ωB97M-V": 0.8, "PBE0-D3(BJ)": 0.81, "r²SCAN-D4": 0.9, "B2GP-PLYP-D3(BJ)": 0.76, "CCSD(T)": 0.77}, {"member": "e⁻ + AsF → As + F⁻", "ωB97M-V": 0.9, "PBE0-D3(BJ)": 0.94, "r²SCAN-D4": 1.0, "B2GP-PLYP-D3(BJ)": 0.82, "CCSD(T)": 0.76}, {"member": "e⁻ + SbF → Sb + F⁻", "ωB97M-V": 0.83, "PBE0-D3(BJ)": 0.85, "r²SCAN-D4": 0.92, "B2GP-PLYP-D3(BJ)": 0.76, "CCSD(T)": 0.73}, {"member": "e⁻ + BiF → Bi + F⁻", "ωB97M-V": 0.62, "PBE0-D3(BJ)": 0.64, "r²SCAN-D4": 0.69, "B2GP-PLYP-D3(BJ)": 0.56, "CCSD(T)": 0.51}, {"member": "e⁻ + OF → O + F⁻", "ωB97M-V": -1.05, "PBE0-D3(BJ)": -0.95, "r²SCAN-D4": -0.84, "B2GP-PLYP-D3(BJ)": -1.33, "CCSD(T)": -1.22}, {"member": "e⁻ + SF → S + F⁻", "ωB97M-V": 0.41, "PBE0-D3(BJ)": 0.41, "r²SCAN-D4": 0.43, "B2GP-PLYP-D3(BJ)": 0.18, "CCSD(T)": 0.2}, {"member": "e⁻ + SeF → Se + F⁻", "ωB97M-V": 0.1, "PBE0-D3(BJ)": 0.17, "r²SCAN-D4": 0.2, "B2GP-PLYP-D3(BJ)": -0.01, "CCSD(T)": 0.02}, {"member": "e⁻ + TeF → Te + F⁻", "ωB97M-V": 0.17, "PBE0-D3(BJ)": 0.21, "r²SCAN-D4": 0.24, "B2GP-PLYP-D3(BJ)": 0.08, "CCSD(T)": 0.13}, {"member": "e⁻ + ClF → Cl + F⁻", "ωB97M-V": -0.69, "PBE0-D3(BJ)": -0.68, "r²SCAN-D4": -0.69, "B2GP-PLYP-D3(BJ)": -0.93, "CCSD(T)": -0.81}, {"member": "e⁻ + BrF → Br + F⁻", "ωB97M-V": -0.85, "PBE0-D3(BJ)": -0.76, "r²SCAN-D4": -0.75, "B2GP-PLYP-D3(BJ)": -0.96, "CCSD(T)": -0.85}, {"member": "e⁻ + IF → I + F⁻", "ωB97M-V": -0.68, "PBE0-D3(BJ)": -0.6, "r²SCAN-D4": -0.6, "B2GP-PLYP-D3(BJ)": -0.76, "CCSD(T)": -0.64}, {"member": "e⁻ + XeF → Xe + F⁻", "ωB97M-V": -3.05, "PBE0-D3(BJ)": -2.84, "r²SCAN-D4": -2.77, "B2GP-PLYP-D3(BJ)": -3.24, "CCSD(T)": -3.22}], "agreement": {"margin": 0.05, "all methods": {"on_each_member's_sign": {"agree": 52, "disagree": 0, "too_close_to_tell": 1}, "on_each_pair's_order": {"agree": 1250, "disagree": 74, "too_close_to_tell": 54}}, "PBE0-D3(BJ) against ωB97M-V": {"on_each_member's_sign": {"agree": 53, "disagree": 0}, "on_each_pair's_order": {"agree": 1287, "disagree": 35, "too_close_to_tell": 56}, "mean_difference": 0.0426, "mean_absolute_difference_as_percent_of_the_mean_size": 7.7, "mean_absolute_difference_in_changes_between_members_as_percent_of_their_mean_size": 11.9}, "r²SCAN-D4 against ωB97M-V": {"on_each_member's_sign": {"agree": 53, "disagree": 0}, "on_each_pair's_order": {"agree": 1274, "disagree": 53, "too_close_to_tell": 51}, "mean_difference": 0.167, "mean_absolute_difference_as_percent_of_the_mean_size": 12.0, "mean_absolute_difference_in_changes_between_members_as_percent_of_their_mean_size": 16.6}, "B2GP-PLYP-D3(BJ) against ωB97M-V": {"on_each_member's_sign": {"agree": 52, "disagree": 0, "too_close_to_tell": 1}, "on_each_pair's_order": {"agree": 1305, "disagree": 23, "too_close_to_tell": 50}, "mean_difference": -0.0864, "mean_absolute_difference_as_percent_of_the_mean_size": 6.7, "mean_absolute_difference_in_changes_between_members_as_percent_of_their_mean_size": 8.6}, "CCSD(T) against ωB97M-V": {"on_each_member's_sign": {"agree": 52, "disagree": 0, "too_close_to_tell": 1}, "on_each_pair's_order": {"agree": 1313, "disagree": 15, "too_close_to_tell": 50}, "mean_difference": -0.0366, "mean_absolute_difference_as_percent_of_the_mean_size": 5.7, "mean_absolute_difference_in_changes_between_members_as_percent_of_their_mean_size": 8.1}}}, {"quantity": "the threshold at 0 K of dissociative ionisation, in eV", "methods_and_checks": ["A threshold is the least energy that an electron has to bring for the parts at rest, with no barrier or resonance calculated, and a negative one means that the step gives out energy. Single points in PySCF, in a triple-zeta basis with diffuse functions (quadruple zeta for CCSD(T)), on ωB97X-D3(BJ) structures, with a shared spin–orbit shift and, unless the value is vertical, zero-point energy. A member may never have been made. Each ion has the lowest form that any start reached. Other isomers weren't searched for, and may lie lower. The check that follows covers only the members that are marked as within it. On 16 measured thresholds of dissociative ionisation (of halomethanes, three hydrides and three carbonyls), ωB97M-V is off by a mean of 0.25 eV (2.1%), which passes the limit of 3% that was set beforehand, as do its trends."], "members": [{"member": "e⁻ + LiF → Li⁺ + F + 2 e⁻", "ωB97M-V": 11.24, "PBE0-D3(BJ)": 11.18, "r²SCAN-D4": 11.13, "B2GP-PLYP-D3(BJ)": 11.28, "CCSD(T)": 11.28}, {"member": "e⁻ + BeF → Be⁺ + F + 2 e⁻", "note": "ωB97M-V is 0.37 eV from CCSD(T) for this value, so the main value is unsure.", "ωB97M-V": 14.71, "PBE0-D3(BJ)": 14.84, "r²SCAN-D4": 14.9, "B2GP-PLYP-D3(BJ)": 14.84, "CCSD(T)": 15.08}, {"member": "e⁻ + MgF → Mg⁺ + F + 2 e⁻", "ωB97M-V": 11.95, "PBE0-D3(BJ)": 11.98, "r²SCAN-D4": 12.09, "B2GP-PLYP-D3(BJ)": 12.04, "CCSD(T)": 12.13}, {"member": "e⁻ + CaF → Ca⁺ + F + 2 e⁻", "ωB97M-V": 11.5, "PBE0-D3(BJ)": 11.53, "r²SCAN-D4": 11.72, "B2GP-PLYP-D3(BJ)": 11.42, "CCSD(T)": 11.56}, {"member": "e⁻ + SrF → Sr⁺ + F + 2 e⁻", "ωB97M-V": 11.16, "PBE0-D3(BJ)": 11.15, "r²SCAN-D4": 11.3, "B2GP-PLYP-D3(BJ)": 11.13, "CCSD(T)": 11.13}, {"member": "e⁻ + BaF → Ba⁺ + F + 2 e⁻", "ωB97M-V": 11.11, "PBE0-D3(BJ)": 11.13, "r²SCAN-D4": 11.28, "B2GP-PLYP-D3(BJ)": 11.03, "CCSD(T)": 11.07}, {"member": "e⁻ + ScF → Sc⁺ + F + 2 e⁻", "note": "In ωB97M-V, ScF is a mixture of spins (⟨S²⟩ is 0.35, against 0.00 for a pure singlet), and no energy is corrected for that. In r²SCAN-D4, Sc⁺ slid away from the electronic state that it started in.", "ωB97M-V": 12.58, "PBE0-D3(BJ)": 12.49, "r²SCAN-D4": 12.66, "B2GP-PLYP-D3(BJ)": 12.59, "CCSD(T)": 12.83}, {"member": "e⁻ + YF → Y⁺ + F + 2 e⁻", "note": "The methods disagree on the spin of Y⁺: the triplet is lower in PBE0-D3(BJ) and r²SCAN-D4, by up to 0.10 eV. The relaxed Y⁺ is taken as the singlet in every method. In ωB97M-V, Y⁺ is a mixture of spins (⟨S²⟩ is 0.51, against 0.00 for a pure singlet), and no energy is corrected for that.", "ωB97M-V": 13.03, "PBE0-D3(BJ)": 12.94, "r²SCAN-D4": 12.79, "B2GP-PLYP-D3(BJ)": 13.05, "CCSD(T)": 13.11}, {"member": "e⁻ + LaF → La⁺ + F + 2 e⁻", "note": "In ωB97M-V, LaF is a mixture of spins (⟨S²⟩ is 0.21, against 0.00 for a pure singlet), and no energy is corrected for that. One determinant may give only part of the spin–orbit lowering of the free La⁺, so thresholds that produce it may be too high.", "ωB97M-V": 12.16, "PBE0-D3(BJ)": 12.0, "r²SCAN-D4": 12.15, "B2GP-PLYP-D3(BJ)": 12.2, "CCSD(T)": 12.29}, {"member": "e⁻ + LuF → Lu⁺ + F + 2 e⁻", "ωB97M-V": 12.61, "PBE0-D3(BJ)": 12.7, "r²SCAN-D4": 13.1, "B2GP-PLYP-D3(BJ)": 12.57, "CCSD(T)": 12.58}, {"member": "e⁻ + TiF → Ti⁺ + F + 2 e⁻", "note": "ωB97M-V is 0.44 eV from CCSD(T) for this value, so the main value is unsure.", "ωB97M-V": 12.34, "PBE0-D3(BJ)": 12.47, "r²SCAN-D4": 12.68, "B2GP-PLYP-D3(BJ)": 12.52, "CCSD(T)": 12.78}, {"member": "e⁻ + ZrF → Zr⁺ + F + 2 e⁻", "note": "The methods disagree on the spin of ZrF: the quartet is lower in PBE0-D3(BJ) and r²SCAN-D4, by up to 0.18 eV. The relaxed ZrF is taken as the doublet in every method. In the reference determinant of B2GP-PLYP-D3(BJ), ZrF is a mixture of spins (⟨S²⟩ is 0.92, against 0.75 for a pure doublet), which makes B2GP-PLYP-D3(BJ) less sure. Its own record has more doubts.", "ωB97M-V": 12.92, "PBE0-D3(BJ)": 12.6, "r²SCAN-D4": 12.85, "B2GP-PLYP-D3(BJ)": 12.82, "CCSD(T)": 13.06}, {"member": "e⁻ + HfF → Hf⁺ + F + 2 e⁻", "note": "The spin–orbit shift, which is only rough for a transition metal's ions, is 0.19 eV for this value. In ωB97M-V, Hf⁺ is a mixture of spins (⟨S²⟩ is 0.91, against 0.75 for a pure doublet), and no energy is corrected for that. Its own record has more doubts.", "ωB97M-V": 13.32, "PBE0-D3(BJ)": 13.32, "r²SCAN-D4": 13.45, "B2GP-PLYP-D3(BJ)": 13.37, "CCSD(T)": 13.37}, {"member": "e⁻ + VF → V⁺ + F + 2 e⁻", "ωB97M-V": 12.18, "PBE0-D3(BJ)": 12.29, "r²SCAN-D4": 12.6, "B2GP-PLYP-D3(BJ)": 12.15, "CCSD(T)": 12.43}, {"member": "e⁻ + NbF → Nb⁺ + F + 2 e⁻", "note": "One determinant may give only part of the spin–orbit lowering of the free Nb⁺, so thresholds that produce it may be too high.", "ωB97M-V": 12.46, "PBE0-D3(BJ)": 12.57, "r²SCAN-D4": 12.91, "B2GP-PLYP-D3(BJ)": 12.55, "CCSD(T)": 12.66}, {"member": "e⁻ + TaF → Ta⁺ + F + 2 e⁻", "note": "In the reference determinant of CCSD(T), TaF is a mixture of spins (⟨S²⟩ is 2.16, against 2.00 for a pure triplet), which makes CCSD(T) and B2GP-PLYP-D3(BJ) less sure. One determinant may give only part of the spin–orbit lowering of the free Ta⁺, so thresholds that produce it may be too high.", "ωB97M-V": 13.62, "PBE0-D3(BJ)": 13.27, "r²SCAN-D4": 13.27, "B2GP-PLYP-D3(BJ)": 13.49, "CCSD(T)": 13.64}, {"member": "e⁻ + CrF → Cr⁺ + F + 2 e⁻", "ωB97M-V": 11.74, "PBE0-D3(BJ)": 11.82, "r²SCAN-D4": 12.33, "B2GP-PLYP-D3(BJ)": 11.59, "CCSD(T)": 11.82}, {"member": "e⁻ + MoF → Mo⁺ + F + 2 e⁻", "ωB97M-V": 11.77, "PBE0-D3(BJ)": 11.86, "r²SCAN-D4": 12.3, "B2GP-PLYP-D3(BJ)": 11.81, "CCSD(T)": 11.85}, {"member": "e⁻ + WF → W⁺ + F + 2 e⁻", "note": "The spin–orbit shift, which is only rough for a transition metal's ions, is 0.21 eV for this value.", "ωB97M-V": 13.03, "PBE0-D3(BJ)": 13.07, "r²SCAN-D4": 13.34, "B2GP-PLYP-D3(BJ)": 13.0, "CCSD(T)": 12.98}, {"member": "e⁻ + MnF → Mn⁺ + F + 2 e⁻", "ωB97M-V": 11.96, "PBE0-D3(BJ)": 11.86, "r²SCAN-D4": 12.13, "B2GP-PLYP-D3(BJ)": 11.86, "CCSD(T)": 12.02}, {"member": "e⁻ + ReF → Re⁺ + F + 2 e⁻", "note": "The methods disagree on the spin of ReF: the septet is lower in r²SCAN-D4, by up to 0.07 eV. The relaxed ReF is taken as the quintet in every method. ωB97M-V is 0.42 eV from CCSD(T) for this value, so the main value is unsure. Its own record has more doubts.", "ωB97M-V": 12.45, "PBE0-D3(BJ)": 11.97, "r²SCAN-D4": 12.09, "B2GP-PLYP-D3(BJ)": 12.26, "CCSD(T)": 12.02}, {"member": "e⁻ + FeF → Fe⁺ + F + 2 e⁻", "note": "The methods disagree on the spin of Fe⁺: the quartet is lower in ωB97M-V, by up to 0.13 eV. The relaxed Fe⁺ is taken as the sextet in every method. The quartet of FeF lies too close to its sextet to be sure of its spin.", "ωB97M-V": 12.56, "PBE0-D3(BJ)": 12.42, "r²SCAN-D4": 12.8, "B2GP-PLYP-D3(BJ)": 12.39, "CCSD(T)": 12.58}, {"member": "e⁻ + RuF → Ru⁺ + F + 2 e⁻", "note": "One determinant may give only part of the spin–orbit lowering of the free Ru⁺, so thresholds that produce it may be too high.", "ωB97M-V": 11.44, "PBE0-D3(BJ)": 11.51, "r²SCAN-D4": 11.89, "B2GP-PLYP-D3(BJ)": 11.42, "CCSD(T)": 11.47}, {"member": "e⁻ + OsF → Os⁺ + F + 2 e⁻", "note": "The spin–orbit shift, which is only rough for a transition metal's ions, is 0.37 eV for this value.", "ωB97M-V": 12.9, "PBE0-D3(BJ)": 12.62, "r²SCAN-D4": 13.04, "B2GP-PLYP-D3(BJ)": 12.72, "CCSD(T)": 12.58}, {"member": "e⁻ + CoF → Co⁺ + F + 2 e⁻", "note": "The methods disagree on the spin of CoF: the quintet is lower in B2GP-PLYP-D3(BJ), by up to 0.10 eV. The relaxed CoF is taken as the triplet in every method. In ωB97M-V, CoF is a mixture of spins (⟨S²⟩ is 2.34, against 2.00 for a pure triplet), and no energy is corrected for that.", "ωB97M-V": 12.12, "PBE0-D3(BJ)": 12.15, "r²SCAN-D4": 12.67, "B2GP-PLYP-D3(BJ)": 11.69, "CCSD(T)": 12.22}, {"member": "e⁻ + RhF → Rh⁺ + F + 2 e⁻", "note": "In r²SCAN-D4, RhF slid away from the electronic state that it started in. One determinant may give only part of the spin–orbit lowering of the free Rh⁺, so thresholds that produce it may be too high.", "ωB97M-V": 11.34, "PBE0-D3(BJ)": 11.37, "r²SCAN-D4": 11.74, "B2GP-PLYP-D3(BJ)": 11.3, "CCSD(T)": 11.39}, {"member": "e⁻ + IrF → Ir⁺ + F + 2 e⁻", "note": "The methods disagree on the spin of Ir⁺: the triplet is lower in ωB97M-V, by up to 0.13 eV. The relaxed Ir⁺ is taken as the quintet in every method. The spin–orbit shift, which is only rough for a transition metal's ions, is 0.23 eV for this value.", "ωB97M-V": 13.04, "PBE0-D3(BJ)": 12.8, "r²SCAN-D4": 13.16, "B2GP-PLYP-D3(BJ)": 12.8, "CCSD(T)": 12.69}, {"member": "e⁻ + NiF → Ni⁺ + F + 2 e⁻", "note": "In r²SCAN-D4, NiF slid away from the electronic state that it started in.", "ωB97M-V": 11.99, "PBE0-D3(BJ)": 11.97, "r²SCAN-D4": 12.66, "B2GP-PLYP-D3(BJ)": 11.98, "CCSD(T)": 12.07}, {"member": "e⁻ + PtF → Pt⁺ + F + 2 e⁻", "note": "The spin–orbit shift, which is only rough for a transition metal's ions, is 0.15 eV for this value.", "ωB97M-V": 12.27, "PBE0-D3(BJ)": 12.42, "r²SCAN-D4": 12.79, "B2GP-PLYP-D3(BJ)": 12.34, "CCSD(T)": 12.31}, {"member": "e⁻ + CuF → Cu⁺ + F + 2 e⁻", "ωB97M-V": 11.91, "PBE0-D3(BJ)": 11.93, "r²SCAN-D4": 12.46, "B2GP-PLYP-D3(BJ)": 11.95, "CCSD(T)": 11.99}, {"member": "e⁻ + AuF → Au⁺ + F + 2 e⁻", "ωB97M-V": 11.98, "PBE0-D3(BJ)": 12.17, "r²SCAN-D4": 12.75, "B2GP-PLYP-D3(BJ)": 12.14, "CCSD(T)": 12.15}, {"member": "e⁻ + ZnF → Zn⁺ + F + 2 e⁻", "ωB97M-V": 12.32, "PBE0-D3(BJ)": 12.19, "r²SCAN-D4": 12.55, "B2GP-PLYP-D3(BJ)": 12.21, "CCSD(T)": 12.33}, {"member": "e⁻ + CdF → Cd⁺ + F + 2 e⁻", "ωB97M-V": 11.39, "PBE0-D3(BJ)": 11.28, "r²SCAN-D4": 11.58, "B2GP-PLYP-D3(BJ)": 11.3, "CCSD(T)": 11.4}, {"member": "e⁻ + BF → B⁺ + F + 2 e⁻", "ωB97M-V": 16.13, "PBE0-D3(BJ)": 16.32, "r²SCAN-D4": 16.49, "B2GP-PLYP-D3(BJ)": 16.18, "CCSD(T)": 15.99}, {"member": "e⁻ + AlF → Al⁺ + F + 2 e⁻", "ωB97M-V": 12.67, "PBE0-D3(BJ)": 12.79, "r²SCAN-D4": 12.98, "B2GP-PLYP-D3(BJ)": 12.77, "CCSD(T)": 12.92}, {"member": "e⁻ + GaF → Ga⁺ + F + 2 e⁻", "ωB97M-V": 11.88, "PBE0-D3(BJ)": 11.87, "r²SCAN-D4": 12.15, "B2GP-PLYP-D3(BJ)": 11.93, "CCSD(T)": 11.97}, {"member": "e⁻ + InF → In⁺ + F + 2 e⁻", "ωB97M-V": 11.11, "PBE0-D3(BJ)": 11.04, "r²SCAN-D4": 11.3, "B2GP-PLYP-D3(BJ)": 11.09, "CCSD(T)": 11.13}, {"member": "e⁻ + CF → C⁺ + F + 2 e⁻", "ωB97M-V": 17.04, "PBE0-D3(BJ)": 17.25, "r²SCAN-D4": 17.41, "B2GP-PLYP-D3(BJ)": 16.91, "CCSD(T)": 16.81}, {"member": "e⁻ + SiF → Si⁺ + F + 2 e⁻", "ωB97M-V": 14.03, "PBE0-D3(BJ)": 14.14, "r²SCAN-D4": 14.33, "B2GP-PLYP-D3(BJ)": 14.03, "CCSD(T)": 14.16}, {"member": "e⁻ + GeF → Ge⁺ + F + 2 e⁻", "ωB97M-V": 12.93, "PBE0-D3(BJ)": 13.0, "r²SCAN-D4": 13.28, "B2GP-PLYP-D3(BJ)": 12.98, "CCSD(T)": 13.03}, {"member": "e⁻ + SnF → Sn⁺ + F + 2 e⁻", "ωB97M-V": 11.97, "PBE0-D3(BJ)": 11.97, "r²SCAN-D4": 12.23, "B2GP-PLYP-D3(BJ)": 11.96, "CCSD(T)": 12.03}, {"member": "e⁻ + PbF → Pb⁺ + F + 2 e⁻", "ωB97M-V": 11.05, "PBE0-D3(BJ)": 11.06, "r²SCAN-D4": 11.29, "B2GP-PLYP-D3(BJ)": 11.05, "CCSD(T)": 11.1}, {"member": "e⁻ + AsF → As⁺ + F + 2 e⁻", "note": "One determinant may give only part of the spin–orbit lowering of the free As⁺, so thresholds that produce it may be too high.", "ωB97M-V": 13.84, "PBE0-D3(BJ)": 13.98, "r²SCAN-D4": 14.26, "B2GP-PLYP-D3(BJ)": 13.85, "CCSD(T)": 13.9}, {"member": "e⁻ + SbF → Sb⁺ + F + 2 e⁻", "note": "One determinant may give only part of the spin–orbit lowering of the free Sb⁺, so thresholds that produce it may be too high.", "ωB97M-V": 12.75, "PBE0-D3(BJ)": 12.81, "r²SCAN-D4": 13.08, "B2GP-PLYP-D3(BJ)": 12.73, "CCSD(T)": 12.78}, {"member": "e⁻ + BiF → Bi⁺ + F + 2 e⁻", "note": "One determinant may give only part of the spin–orbit lowering of the free Bi⁺, so thresholds that produce it may be too high.", "ωB97M-V": 11.18, "PBE0-D3(BJ)": 11.22, "r²SCAN-D4": 11.46, "B2GP-PLYP-D3(BJ)": 11.15, "CCSD(T)": 11.16}, {"member": "e⁻ + OF → O⁺ + F + 2 e⁻", "note": "ωB97M-V is 0.45 eV from CCSD(T) for this value, so the main value is unsure.", "ωB97M-V": 16.07, "PBE0-D3(BJ)": 16.1, "r²SCAN-D4": 16.14, "B2GP-PLYP-D3(BJ)": 15.68, "CCSD(T)": 15.62}, {"member": "e⁻ + SF → S⁺ + F + 2 e⁻", "ωB97M-V": 14.13, "PBE0-D3(BJ)": 14.03, "r²SCAN-D4": 14.09, "B2GP-PLYP-D3(BJ)": 13.8, "CCSD(T)": 13.79}, {"member": "e⁻ + SeF → Se⁺ + F + 2 e⁻", "ωB97M-V": 13.15, "PBE0-D3(BJ)": 13.11, "r²SCAN-D4": 13.27, "B2GP-PLYP-D3(BJ)": 12.97, "CCSD(T)": 12.95}, {"member": "e⁻ + TeF → Te⁺ + F + 2 e⁻", "ωB97M-V": 12.49, "PBE0-D3(BJ)": 12.42, "r²SCAN-D4": 12.55, "B2GP-PLYP-D3(BJ)": 12.32, "CCSD(T)": 12.33}, {"member": "e⁻ + ClF → Cl⁺ + F + 2 e⁻", "ωB97M-V": 15.63, "PBE0-D3(BJ)": 15.52, "r²SCAN-D4": 15.62, "B2GP-PLYP-D3(BJ)": 15.31, "CCSD(T)": 15.43}, {"member": "e⁻ + BrF → Br⁺ + F + 2 e⁻", "ωB97M-V": 14.2, "PBE0-D3(BJ)": 14.21, "r²SCAN-D4": 14.35, "B2GP-PLYP-D3(BJ)": 14.06, "CCSD(T)": 14.17}, {"member": "e⁻ + IF → I⁺ + F + 2 e⁻", "ωB97M-V": 12.98, "PBE0-D3(BJ)": 12.98, "r²SCAN-D4": 13.07, "B2GP-PLYP-D3(BJ)": 12.86, "CCSD(T)": 12.96}, {"member": "e⁻ + XeF → Xe⁺ + F + 2 e⁻", "ωB97M-V": 12.21, "PBE0-D3(BJ)": 12.38, "r²SCAN-D4": 12.57, "B2GP-PLYP-D3(BJ)": 12.06, "CCSD(T)": 12.07}], "agreement": {"margin": 0.05, "all methods": {"on_each_member's_sign": {"agree": 53, "disagree": 0}, "on_each_pair's_order": {"agree": 1175, "disagree": 124, "too_close_to_tell": 79}}, "PBE0-D3(BJ) against ωB97M-V": {"on_each_member's_sign": {"agree": 53, "disagree": 0}, "on_each_pair's_order": {"agree": 1274, "disagree": 22, "too_close_to_tell": 82}, "mean_difference": -0.00887, "mean_absolute_difference_as_percent_of_the_mean_size": 0.8, "mean_absolute_difference_in_changes_between_members_as_percent_of_their_mean_size": 10.9}, "r²SCAN-D4 against ωB97M-V": {"on_each_member's_sign": {"agree": 53, "disagree": 0}, "on_each_pair's_order": {"agree": 1225, "disagree": 76, "too_close_to_tell": 77}, "mean_difference": 0.237, "mean_absolute_difference_as_percent_of_the_mean_size": 2.2, "mean_absolute_difference_in_changes_between_members_as_percent_of_their_mean_size": 18.6}, "B2GP-PLYP-D3(BJ) against ωB97M-V": {"on_each_member's_sign": {"agree": 53, "disagree": 0}, "on_each_pair's_order": {"agree": 1286, "disagree": 19, "too_close_to_tell": 73}, "mean_difference": -0.0574, "mean_absolute_difference_as_percent_of_the_mean_size": 0.8, "mean_absolute_difference_in_changes_between_members_as_percent_of_their_mean_size": 10.3}, "CCSD(T) against ωB97M-V": {"on_each_member's_sign": {"agree": 53, "disagree": 0}, "on_each_pair's_order": {"agree": 1264, "disagree": 40, "too_close_to_tell": 74}, "mean_difference": 0.0119, "mean_absolute_difference_as_percent_of_the_mean_size": 1.0, "mean_absolute_difference_in_changes_between_members_as_percent_of_their_mean_size": 13.8}}}, {"quantity": "the threshold at 0 K of dissociative attachment, with the electron on what remains, in eV", "methods_and_checks": ["A threshold is the least energy that an electron has to bring for the parts at rest, with no barrier or resonance calculated, and a negative one means that the step gives out energy. Single points in PySCF, in a triple-zeta basis with diffuse functions (quadruple zeta for CCSD(T)), on ωB97X-D3(BJ) structures, with a shared spin–orbit shift and, unless the value is vertical, zero-point energy. A member may never have been made. Each ion has the lowest form that any start reached. Other isomers weren't searched for, and may lie lower. Thresholds of attachment aren't checked against measurements."], "members": [{"member": "e⁻ + LiF → Li⁻ + F", "ωB97M-V": 5.41, "PBE0-D3(BJ)": 5.12, "r²SCAN-D4": 5.3, "B2GP-PLYP-D3(BJ)": 5.39, "CCSD(T)": 5.29}, {"member": "e⁻ + LaF → La⁻ + F", "note": "In ωB97M-V, LaF is a mixture of spins (⟨S²⟩ is 0.21, against 0.00 for a pure singlet), and no energy is corrected for that. One determinant may give only part of the spin–orbit lowering of the free La⁻, so thresholds that produce it may be too high.", "ωB97M-V": 6.45, "PBE0-D3(BJ)": 6.1, "r²SCAN-D4": 6.2, "B2GP-PLYP-D3(BJ)": 6.32, "CCSD(T)": 6.22}, {"member": "e⁻ + TiF → Ti⁻ + F", "ωB97M-V": 5.68, "PBE0-D3(BJ)": 5.67, "r²SCAN-D4": 5.74, "B2GP-PLYP-D3(BJ)": 5.82, "CCSD(T)": 5.8}, {"member": "e⁻ + ZrF → Zr⁻ + F", "note": "The methods disagree on the spin of ZrF: the quartet is lower in PBE0-D3(BJ) and r²SCAN-D4, by up to 0.18 eV. The relaxed ZrF is taken as the doublet in every method. In the reference determinant of B2GP-PLYP-D3(BJ), ZrF is a mixture of spins (⟨S²⟩ is 0.92, against 0.75 for a pure doublet), which makes B2GP-PLYP-D3(BJ) less sure. Its own record has more doubts.", "ωB97M-V": 6.07, "PBE0-D3(BJ)": 5.67, "r²SCAN-D4": 5.82, "B2GP-PLYP-D3(BJ)": 6.11, "CCSD(T)": 6.12}, {"member": "e⁻ + VF → V⁻ + F", "ωB97M-V": 5.1, "PBE0-D3(BJ)": 5.13, "r²SCAN-D4": 5.32, "B2GP-PLYP-D3(BJ)": 5.14, "CCSD(T)": 5.19}, {"member": "e⁻ + NbF → Nb⁻ + F", "note": "One determinant may give only part of the spin–orbit lowering of the free Nb⁻, so thresholds that produce it may be too high.", "ωB97M-V": 5.18, "PBE0-D3(BJ)": 5.2, "r²SCAN-D4": 5.37, "B2GP-PLYP-D3(BJ)": 5.21, "CCSD(T)": 5.05}, {"member": "e⁻ + TaF → Ta⁻ + F", "note": "The spin–orbit shift, which is only rough for a transition metal's ions, is 0.13 eV for this value. In the reference determinant of CCSD(T), TaF is a mixture of spins (⟨S²⟩ is 2.16, against 2.00 for a pure triplet), which makes CCSD(T) and B2GP-PLYP-D3(BJ) less sure. Its own record has more doubts.", "ωB97M-V": 6.13, "PBE0-D3(BJ)": 5.74, "r²SCAN-D4": 5.8, "B2GP-PLYP-D3(BJ)": 6.08, "CCSD(T)": 6.02}, {"member": "e⁻ + CrF → Cr⁻ + F", "ωB97M-V": 4.41, "PBE0-D3(BJ)": 4.44, "r²SCAN-D4": 4.64, "B2GP-PLYP-D3(BJ)": 4.36, "CCSD(T)": 4.41}, {"member": "e⁻ + MoF → Mo⁻ + F", "ωB97M-V": 4.24, "PBE0-D3(BJ)": 4.32, "r²SCAN-D4": 4.5, "B2GP-PLYP-D3(BJ)": 4.27, "CCSD(T)": 4.07}, {"member": "e⁻ + WF → W⁻ + F", "ωB97M-V": 4.4, "PBE0-D3(BJ)": 4.49, "r²SCAN-D4": 4.73, "B2GP-PLYP-D3(BJ)": 4.46, "CCSD(T)": 4.24}, {"member": "e⁻ + FeF → Fe⁻ + F", "note": "ωB97M-V is 0.40 eV from CCSD(T) for this value, so the main value is unsure. The quartet of FeF lies too close to its sextet to be sure of its spin.", "ωB97M-V": 4.38, "PBE0-D3(BJ)": 4.53, "r²SCAN-D4": 4.59, "B2GP-PLYP-D3(BJ)": 4.53, "CCSD(T)": 4.78}, {"member": "e⁻ + RuF → Ru⁻ + F", "note": "ωB97M-V is 0.37 eV from CCSD(T) for this value, so the main value is unsure. The spin–orbit shift, which is only rough for a transition metal's ions, is 0.16 eV for this value. Its own record has more doubts.", "ωB97M-V": 3.61, "PBE0-D3(BJ)": 3.42, "r²SCAN-D4": 3.54, "B2GP-PLYP-D3(BJ)": 3.41, "CCSD(T)": 3.23}, {"member": "e⁻ + OsF → Os⁻ + F", "note": "The spin–orbit shift, which is only rough for a transition metal's ions, is 0.30 eV for this value.", "ωB97M-V": 3.62, "PBE0-D3(BJ)": 3.41, "r²SCAN-D4": 3.65, "B2GP-PLYP-D3(BJ)": 3.43, "CCSD(T)": 3.33}, {"member": "e⁻ + CoF → Co⁻ + F", "note": "The methods disagree on the spin of CoF: the quintet is lower in B2GP-PLYP-D3(BJ), by up to 0.10 eV. The relaxed CoF is taken as the triplet in every method. In ωB97M-V, CoF is a mixture of spins (⟨S²⟩ is 2.34, against 2.00 for a pure triplet), and no energy is corrected for that.", "ωB97M-V": 3.87, "PBE0-D3(BJ)": 3.66, "r²SCAN-D4": 3.78, "B2GP-PLYP-D3(BJ)": 3.4, "CCSD(T)": 3.76}, {"member": "e⁻ + RhF → Rh⁻ + F", "note": "ωB97M-V is 0.41 eV from CCSD(T) for this value, so the main value is unsure. In r²SCAN-D4, RhF slid away from the electronic state that it started in. Its own record has more doubts.", "ωB97M-V": 3.23, "PBE0-D3(BJ)": 2.94, "r²SCAN-D4": 3.02, "B2GP-PLYP-D3(BJ)": 2.93, "CCSD(T)": 2.82}, {"member": "e⁻ + IrF → Ir⁻ + F", "note": "ωB97M-V is 0.41 eV from CCSD(T) for this value, so the main value is unsure. The spin–orbit shift, which is only rough for a transition metal's ions, is 0.40 eV for this value.", "ωB97M-V": 2.78, "PBE0-D3(BJ)": 2.53, "r²SCAN-D4": 2.73, "B2GP-PLYP-D3(BJ)": 2.49, "CCSD(T)": 2.37}, {"member": "e⁻ + NiF → Ni⁻ + F", "note": "In r²SCAN-D4, NiF slid away from the electronic state that it started in.", "ωB97M-V": 3.43, "PBE0-D3(BJ)": 3.14, "r²SCAN-D4": 3.41, "B2GP-PLYP-D3(BJ)": 3.33, "CCSD(T)": 3.3}, {"member": "e⁻ + PtF → Pt⁻ + F", "note": "ωB97M-V is 0.54 eV from CCSD(T) for this value, so the main value is unsure.", "ωB97M-V": 1.87, "PBE0-D3(BJ)": 1.53, "r²SCAN-D4": 1.53, "B2GP-PLYP-D3(BJ)": 1.45, "CCSD(T)": 1.33}, {"member": "e⁻ + CuF → Cu⁻ + F", "ωB97M-V": 3.12, "PBE0-D3(BJ)": 2.85, "r²SCAN-D4": 2.95, "B2GP-PLYP-D3(BJ)": 3.06, "CCSD(T)": 3.02}, {"member": "e⁻ + AuF → Au⁻ + F", "note": "ωB97M-V is 0.49 eV from CCSD(T) for this value, so the main value is unsure.", "ωB97M-V": 1.2, "PBE0-D3(BJ)": 0.84, "r²SCAN-D4": 0.89, "B2GP-PLYP-D3(BJ)": 0.77, "CCSD(T)": 0.71}, {"member": "e⁻ + BF → B⁻ + F", "ωB97M-V": 7.56, "PBE0-D3(BJ)": 7.21, "r²SCAN-D4": 7.15, "B2GP-PLYP-D3(BJ)": 7.49, "CCSD(T)": 7.5}, {"member": "e⁻ + AlF → Al⁻ + F", "ωB97M-V": 6.69, "PBE0-D3(BJ)": 6.2, "r²SCAN-D4": 6.24, "B2GP-PLYP-D3(BJ)": 6.59, "CCSD(T)": 6.52}, {"member": "e⁻ + GaF → Ga⁻ + F", "note": "One determinant may give only part of the spin–orbit lowering of the free Ga⁻, so thresholds that produce it may be too high.", "ωB97M-V": 5.79, "PBE0-D3(BJ)": 5.5, "r²SCAN-D4": 5.57, "B2GP-PLYP-D3(BJ)": 5.81, "CCSD(T)": 5.74}, {"member": "e⁻ + InF → In⁻ + F", "note": "One determinant may give only part of the spin–orbit lowering of the free In⁻, so thresholds that produce it may be too high.", "ωB97M-V": 5.11, "PBE0-D3(BJ)": 4.85, "r²SCAN-D4": 4.94, "B2GP-PLYP-D3(BJ)": 5.12, "CCSD(T)": 5.07}, {"member": "e⁻ + CF → C⁻ + F", "ωB97M-V": 4.42, "PBE0-D3(BJ)": 4.34, "r²SCAN-D4": 4.26, "B2GP-PLYP-D3(BJ)": 4.41, "CCSD(T)": 4.36}, {"member": "e⁻ + SiF → Si⁻ + F", "ωB97M-V": 4.85, "PBE0-D3(BJ)": 4.5, "r²SCAN-D4": 4.52, "B2GP-PLYP-D3(BJ)": 4.78, "CCSD(T)": 4.64}, {"member": "e⁻ + GeF → Ge⁻ + F", "ωB97M-V": 4.12, "PBE0-D3(BJ)": 3.86, "r²SCAN-D4": 3.89, "B2GP-PLYP-D3(BJ)": 4.1, "CCSD(T)": 3.96}, {"member": "e⁻ + SnF → Sn⁻ + F", "ωB97M-V": 3.81, "PBE0-D3(BJ)": 3.57, "r²SCAN-D4": 3.62, "B2GP-PLYP-D3(BJ)": 3.78, "CCSD(T)": 3.66}, {"member": "e⁻ + PbF → Pb⁻ + F", "ωB97M-V": 3.71, "PBE0-D3(BJ)": 3.48, "r²SCAN-D4": 3.52, "B2GP-PLYP-D3(BJ)": 3.67, "CCSD(T)": 3.58}, {"member": "e⁻ + AsF → As⁻ + F", "ωB97M-V": 3.43, "PBE0-D3(BJ)": 3.37, "r²SCAN-D4": 3.44, "B2GP-PLYP-D3(BJ)": 3.46, "CCSD(T)": 3.39}, {"member": "e⁻ + SbF → Sb⁻ + F", "ωB97M-V": 3.1, "PBE0-D3(BJ)": 3.02, "r²SCAN-D4": 3.13, "B2GP-PLYP-D3(BJ)": 3.15, "CCSD(T)": 3.1}, {"member": "e⁻ + BiF → Bi⁻ + F", "ωB97M-V": 2.82, "PBE0-D3(BJ)": 2.75, "r²SCAN-D4": 2.87, "B2GP-PLYP-D3(BJ)": 2.87, "CCSD(T)": 2.82}, {"member": "e⁻ + OF → O⁻ + F", "ωB97M-V": 0.82, "PBE0-D3(BJ)": 0.91, "r²SCAN-D4": 0.96, "B2GP-PLYP-D3(BJ)": 0.65, "CCSD(T)": 0.73}, {"member": "e⁻ + SF → S⁻ + F", "ωB97M-V": 1.62, "PBE0-D3(BJ)": 1.56, "r²SCAN-D4": 1.59, "B2GP-PLYP-D3(BJ)": 1.53, "CCSD(T)": 1.52}, {"member": "e⁻ + SeF → Se⁻ + F", "ωB97M-V": 1.45, "PBE0-D3(BJ)": 1.39, "r²SCAN-D4": 1.43, "B2GP-PLYP-D3(BJ)": 1.41, "CCSD(T)": 1.41}, {"member": "e⁻ + TeF → Te⁻ + F", "ωB97M-V": 1.6, "PBE0-D3(BJ)": 1.52, "r²SCAN-D4": 1.59, "B2GP-PLYP-D3(BJ)": 1.6, "CCSD(T)": 1.61}, {"member": "e⁻ + ClF → Cl⁻ + F", "ωB97M-V": -0.94, "PBE0-D3(BJ)": -0.98, "r²SCAN-D4": -0.98, "B2GP-PLYP-D3(BJ)": -1.08, "CCSD(T)": -0.99}, {"member": "e⁻ + BrF → Br⁻ + F", "ωB97M-V": -0.74, "PBE0-D3(BJ)": -0.8, "r²SCAN-D4": -0.79, "B2GP-PLYP-D3(BJ)": -0.84, "CCSD(T)": -0.77}, {"member": "e⁻ + IF → I⁻ + F", "ωB97M-V": -0.27, "PBE0-D3(BJ)": -0.35, "r²SCAN-D4": -0.31, "B2GP-PLYP-D3(BJ)": -0.32, "CCSD(T)": -0.23}], "agreement": {"margin": 0.05, "all methods": {"on_each_member's_sign": {"agree": 39, "disagree": 0}, "on_each_pair's_order": {"agree": 697, "disagree": 24, "too_close_to_tell": 20}}, "PBE0-D3(BJ) against ωB97M-V": {"on_each_member's_sign": {"agree": 39, "disagree": 0}, "on_each_pair's_order": {"agree": 716, "disagree": 4, "too_close_to_tell": 21}, "mean_difference": -0.167, "mean_absolute_difference_as_percent_of_the_mean_size": 5.1, "mean_absolute_difference_in_changes_between_members_as_percent_of_their_mean_size": 8.2}, "r²SCAN-D4 against ωB97M-V": {"on_each_member's_sign": {"agree": 39, "disagree": 0}, "on_each_pair's_order": {"agree": 711, "disagree": 11, "too_close_to_tell": 19}, "mean_difference": -0.0764, "mean_absolute_difference_as_percent_of_the_mean_size": 4.4, "mean_absolute_difference_in_changes_between_members_as_percent_of_their_mean_size": 9.7}, "B2GP-PLYP-D3(BJ) against ωB97M-V": {"on_each_member's_sign": {"agree": 39, "disagree": 0}, "on_each_pair's_order": {"agree": 715, "disagree": 7, "too_close_to_tell": 19}, "mean_difference": -0.0767, "mean_absolute_difference_as_percent_of_the_mean_size": 2.9, "mean_absolute_difference_in_changes_between_members_as_percent_of_their_mean_size": 6.7}, "CCSD(T) against ωB97M-V": {"on_each_member's_sign": {"agree": 39, "disagree": 0}, "on_each_pair's_order": {"agree": 713, "disagree": 12, "too_close_to_tell": 16}, "mean_difference": -0.114, "mean_absolute_difference_as_percent_of_the_mean_size": 4.0, "mean_absolute_difference_in_changes_between_members_as_percent_of_their_mean_size": 8.0}}}]}